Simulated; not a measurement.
{"formula": "Ba8Fe8O21", "space_group": "P1", "property": "magnetic ordering temperature, exchange couplings and magnons", "method": {"name": "r²SCAN linear response, with a classical Monte Carlo", "program": "The DFT code and UppASD 6.0.2"}, "notes": ["These values belong to the calculated collinear order, which may well not be the real one, and another order would have others.", "The spins are turned slightly, with all the electrons free to relax, and the energy is mapped on E = −Σ J e·e over pairs of unit vectors, so a positive J favours parallel spins.", "The response leaves out the U with which the crystal was relaxed.", "The model leaves out anisotropy, which can hold a collinear order against a small gain.", "The Curie–Weiss temperature is much rougher than an ordering temperature, and can have the wrong sign where couplings compete.", "A coupling's neighbours are the number of such pairs that an atom of its first site has, on average.", "An element's sites are numbered as they come in the structure.", "The remaining notes are on the crystal's structure and ground state.", "In our tests on oxides, the gap in r²SCAN with a U missed measured ones by 0.5 eV on average, and was about as often too wide as too narrow.", "r²SCAN+U can choose the wrong magnetic order, or give one to a crystal that really has none."], "caution": "Some of these results are doubtful; see the notes after them.", "structure": {"cell": {"a": 5.707, "b": 5.734, "c": 18.925, "alpha": 81.76, "beta": 88.41, "gamma": 60.37}, "sites": [["Ba", "1a", 0, 0, 0], ["Ba", "1a", 0.0742, 0.777, 0.3661], ["Ba", "1a", 0.2242, 0.5121, 0.7516], ["Ba", "1a", 0.3641, 0.2564, 0.1219], ["Ba", "1a", 0.4435, 0.0304, 0.4864], ["Ba", "1a", 0.63, 0.746, 0.8756], ["Ba", "1a", 0.7194, 0.5178, 0.2439], ["Ba", "1a", 0.8022, 0.2912, 0.6109], ["Fe", "1a", 0.0642, 0.8436, 0.1882], ["Fe", "1a", 0.1648, 0.6377, 0.549], ["Fe", "1a", 0.3067, 0.3841, 0.9384], ["Fe", "1a", 0.3889, 0.147, 0.3088], ["Fe", "1a", 0.3979, 0.961, 0.6748], ["Fe", "1a", 0.6567, 0.6759, 0.05], ["Fe", "1a", 0.7415, 0.4169, 0.4187], ["Fe", "1a", 0.9647, 0.1057, 0.8286], ["O", "1a", 0.0835, 0.2618, 0.3733], ["O", "1a", 0.111, 0.0719, 0.7375], ["O", "1a", 0.1229, 0.2659, 0.8727], ["O", "1a", 0.1228, 0.7501, 0.8768], ["O", "1a", 0.2079, 0.0157, 0.2357], ["O", "1a", 0.229, 0.4953, 0.2463], ["O", "1a", 0.3186, 0.294, 0.6184], ["O", "1a", 0.3205, 0.7585, 0.6186], ["O", "1a", 0.358, 0.7586, 0.1207], ["O", "1a", 0.4709, 0.5161, 0.4906], ["O", "1a", 0.5015, 0.0133, 0.9921], ["O", "1a", 0.5116, 0.4961, 0.9994], ["O", "1a", 0.5846, 0.7715, 0.3628], ["O", "1a", 0.5883, 0.258, 0.3673], ["O", "1a", 0.6116, 0.2719, 0.8558], ["O", "1a", 0.7168, 0.7755, 0.7246], ["O", "1a", 0.7468, 0.0211, 0.233], ["O", "1a", 0.8711, 0.7647, 0.1213], ["O", "1a", 0.9583, 0.5344, 0.5064], ["O", "1a", 0.9581, 0.9851, 0.5085], ["O", "1a", 0.9953, 0.4882, 0.0051]], "relaxed_in": "r²SCAN+U (U = 2.5 eV on Fe)", "starting_structure": "a calculated one from the Materials Project"}, "values": {"curie_temperature_K": null, "mean_field_temperature_K": null, "curie_weiss_temperature_K": -794, "model_keeps_the_order": false, "magnon_bandwidth_meV": null, "mean_spins_with_what_they_induce_μB": {"Fe7": 4.61, "Fe8": 4.7, "Fe6": 4.63, "Fe1": 3.97, "Fe5": 4.78, "Fe2": 3.96, "Fe4": 4.59, "Fe3": 4.59}, "chief_couplings": [{"pair": "Fe8–Fe5", "distance_Å": 3.68, "neighbours": 1, "spins": "opposed", "J_meV": -94.5}, {"pair": "Fe6–Fe3", "distance_Å": 3.83, "neighbours": 1, "spins": "opposed", "J_meV": -74.4}, {"pair": "Fe5–Fe2", "distance_Å": 3.84, "neighbours": 1, "spins": "parallel", "J_meV": -8.1}, {"pair": "Fe5–Fe2", "distance_Å": 3.86, "neighbours": 1, "spins": "parallel", "J_meV": -10.2}, {"pair": "Fe7–Fe2", "distance_Å": 3.85, "neighbours": 1, "spins": "opposed", "J_meV": -82.6}, {"pair": "Fe1–Fe4", "distance_Å": 3.86, "neighbours": 1, "spins": "opposed", "J_meV": -81.7}, {"pair": "Fe8–Fe3", "distance_Å": 3.87, "neighbours": 2, "spins": "opposed", "J_meV": -64.4}, {"pair": "Fe7–Fe4", "distance_Å": 3.87, "neighbours": 1, "spins": "opposed", "J_meV": -73.9}, {"pair": "Fe7–Fe4", "distance_Å": 3.91, "neighbours": 2, "spins": "opposed", "J_meV": -58.8}, {"pair": "Fe6–Fe1", "distance_Å": 4.06, "neighbours": 1, "spins": "parallel", "J_meV": 11.3}]}, "ground_state": {"method": "r²SCAN+U", "program": "dft", "energy_above_hull_meV_per_atom": 22, "magnetic_order": "ferrimagnetic"}, "notes_on_the_results": {"notes": ["In this calculation it is an insulator. The moments on O18 (0.13 μB), O7 (0.23 μB), O8 (0.23 μB), O19 (0.15 μB), O9 (0.15 μB), O10 (0.12 μB), O6 (0.10 μB), O11 (0.13 μB), O15 (0.18 μB), O4 (0.12 μB), O3 (0.15 μB), O17 (0.12 μB), O20 (0.16 μB) and O16 (0.32 μB) count as induced, and not as spins. Induced moments are by Hirshfeld's partitioning.", "All of one atom's couplings add up to: Fe7 +258, Fe8 +244, Fe6 +176, Fe1 +87.9, Fe5 +80.2, Fe2 +57.5, Fe4 +271, Fe3 +323 meV. In such a sum each counts as positive where it favours this order. The model fades them out between 7 and 14 Å, and each sum is of the faded ones, though the chief couplings are given whole. Couplings that aren't listed change these sums markedly. In the model, parallel spins lie 193 meV per spin above this order, with the structure held.", "Cooled in UppASD, the model ends in another collinear order, 3.4 meV per spin below this order. That gain is 3.6% of the cooled state's energy. In that state the Fe5–Fe2 pairs at 3.84 Å that are parallel in this order have a mean cosine of −1.00, and the Fe5–Fe2 pairs at 3.86 Å that are parallel in this order have a mean cosine of −1.00.", "In a classical Monte Carlo (UppASD) the cooled state orders at 419 K, against 903 K in mean field. Since that state isn't the collinear order that was calculated, neither of its temperatures is given as a value.", "The response is on a k-mesh of 60 points, with a smearing of 0.05 eV.", "With the same couplings, quantum spins that all had one S would have mean-field and Curie–Weiss temperatures (S + 1)/S times as large as these classical ones. But the model's moments differ in size, and if the real spins do too, no such factor holds.", "For Cr, Mn, Fe and Ni, r²SCAN's couplings are usually too strong (judging by Alaei et al., arXiv:2504.15764). Classical spins order too low, which partly hides that in the temperature.", "The remaining notes are on the crystal's structure and ground state.", "The crystal's relaxation moved far from the starting structure.", "The crystal's relaxation began in space group P-1 with 37 atoms in the primitive cell, and didn't keep that symmetry."]}, "run_times": {"this_property": ["r²SCAN single point (37 atoms, 40 k-points, spin-polarised, light settings): 81 s on 16 vCPUs (AMD EPYC).", "r²SCAN single point with exchange couplings (37 atoms, 60 k-points, spin-polarised): 11 min on 16 vCPUs (Intel Xeon).", "UppASD, classical Heisenberg Monte Carlo temperature scan with the model's ground state (8 spins and 690 couplings per cell, supercells of some thousands of spins): 4.7 min on 2 vCPUs (AMD EPYC).", "Together these used 3.3 vCPU-hours."]}}